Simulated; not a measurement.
{"formula": "FeSO4·2H2O", "space_group": "Pccn", "property": "band gap", "method": {"name": "HSE06, without phonons or spin–orbit coupling", "program": "dft", "known_error": "In our tests on 44 magnetic insulators of 3d metals, HSE06 missed the measured gap, mostly an edge of absorption, by 0.7 eV on average, and was usually too wide."}, "notes": ["Excitations within a partly filled d shell can absorb light far below this gap.", "The remaining notes are on the crystal's structure and ground state.", "r²SCAN+U can choose the wrong magnetic order, or give one to a crystal that really has none."], "values": {"band_gap_eV": 4.27, "gap_type": "direct", "valence_top_at": "Γ", "conduction_bottom_at": "Γ", "least_direct_gap_eV": 4.27, "sizes_of_the_largest_moments_within_atomic_spheres_μB": {"Fe": 3.49}}, "structure": {"cell": {"a": 5.879, "b": 8.548, "c": 8.866}, "sites": [["Fe", "4a", 0, 0, 0], ["H", "8e", 0.0865, 0.6467, 0.0028], ["H", "8e", 0.1358, 0.5937, 0.1699], ["S", "4c", 0.25, 0.25, 0.2318], ["O", "8e", 0.0508, 0.2071, 0.1359], ["O", "8e", 0.1896, 0.1137, 0.8251], ["O", "8e", 0.1894, 0.5879, 0.0671]], "relaxed_in": "r²SCAN+U (U = 2.5 eV on Fe)", "starting_structure": "a calculated one from the Materials Cloud three-dimensional crystals database, as copied in the data set Massive Atomic Diversity"}, "ground_state": {"method": "r²SCAN+U", "program": "dft", "energy_above_hull_meV_per_atom": 21, "band_gap_eV": 3.57, "magnetic_order": "antiferromagnetic"}, "run_times": {"this_property": ["HSE06 single point (48 atoms, 16 k-points, spin-polarised): 82 s on 16 vCPUs (AMD EPYC)."]}}